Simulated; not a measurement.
{"molecule": "Mo(OEt)", "what": "How ethoxomolybdenum ionises, takes up an electron and breaks into ions, in the gas", "formula": "C2H5MoO", "ligands": {"OEt": "ethoxo"}, "about": "Each species is calculated as one molecule in vacuum, in its lowest form found. Molecules are chosen to fill series, and some have never been made.", "series": ["The ions of M(OEt), in the gas", "The ions of MoX, in the gas", "The ions of MoOₙ(OEt), in the gas", "The ions of MoClₙ(OEt), in the gas", "Ions by the loss of OEt from M(OEt), in the gas", "Ions by the loss of X from MoX, in the gas", "Ions by the loss of OEt from MoOₙ(OEt), in the gas", "Ions by the loss of OEt from MoClₙ(OEt), in the gas"], "method": {"program": "PySCF 2.15.1, with density fitting. Our own code converges most of its orbitals, by direct minimisation, moves the atoms, and does some of its sums in a faster order.", "structures": "Relaxed in ωB97X-D3(BJ) and def2-TZVP (def2-SVP on C and H past 12 atoms), with core potentials beyond Kr, and with diffuse s and p functions for an anion. Differences of its forces gave the harmonic vibrations. Hirshfeld's charges and spins rest on spherical, spin-restricted Hartree–Fock atoms in their ground configurations, with fractional fillings.", "search": "A neutral's shapes, conformers and spins were searched with the learned potential OrbMol-v2, and then with DFT. Each ion was relaxed in its likely spins, first in def2-SVP, from the neutral's structure, from forms that the potential proposed and, with up to 8 atoms, from stretched and bent ones. It's the lowest form that any start reached, even if its bonds changed. Other isomers weren't searched for, and may lie lower.", "energies": "Differences of single points on those structures, with all electrons and scalar relativity (X2C), in x2c-TZVPPall with diffuse s, p and d functions (on H, x2c-TZVPall with a diffuse s). Each electronic state is the lowest found in ωB97X-D3(BJ), and the other methods start from it. Open shells are unrestricted, and so is a singlet where that was found to lower it. The main method is ωB97M-V, whose VV10 term is added after convergence, and B2GP-PLYP is a double hybrid. Each species has the spin that is lowest in ωB97M-V, unless all three other functionals put another lower. PBE0, and r²SCAN more so, tend to spread a hole or an extra electron too widely, which makes such ions too stable. An anion counts only if it holds its electron, in ωB97M-V and at its own structure, since the energy of one that doesn't depends on the basis.", "CCSD(T)": "On BHandHLYP's determinant of the same state, in x2c-QZVPPall with diffuse s to f functions (on H, x2c-TZVPPall with diffuse s and p). The empty orbitals are cut to the natural ones with fillings over about 10⁻⁴, and MP2 adds the rest. The valence is correlated, with the outer core of groups 1 to 12 and the filled d shell of groups 13 and 14. It isn't extrapolated to a complete basis.", "shared_terms": "Every method's value includes the same spin–orbit shift, from two-component X2C with Boettger's screening, in a split-valence basis, with 30% exact and 70% non-collinear Slater exchange, whose spin part is scaled where a transition metal's spin would otherwise change. In tests that scaling itself lowered a state by up to 0.14 eV (2% of an ionisation energy), and which states had it isn't recorded. The shift can also miss much of a degenerate level's lowering, which matters most in small radicals of heavy metals. Adiabatic values and thresholds are for 0 K, with the same unscaled zero-point energies. Vertical ones have none. An affinity is positive where the anion lies below the neutral.", "neutrals_whose_search_was_refined_in_PBE0-D3(BJ)_in_dft": ["OEt"]}, "checks_against_measurements": ["On 24 measured vertical ionisation energies of transition metals' compounds (d⁰ and d¹⁰ halides and oxides, metallocenes and two carbonyls), ωB97M-V is off by a mean of 0.22 eV (2.3%), which passes the limit of 5% that was set beforehand, as do its trends. It had no case like this one, so this counts as unchecked.", "On 23 measured adiabatic ionisation energies of transition metals' compounds (small oxides, carbonyls, Cp compounds and three monofluorides), ωB97M-V is off by a mean of 0.22 eV (2.9%), which passes the limit of 5% that was set beforehand, as do its trends. It had no case like this one, so this counts as unchecked.", "On 36 measured adiabatic electron affinities of transition metals' compounds (mostly oxides and carbonyls, with only two halides), ωB97M-V is off by a mean of 0.20 eV (9.8%), which passes the limit of 12% that was set beforehand, as do its trends. It had no case like this one, so this counts as unchecked.", "On 14 measured vertical detachment energies (two thirds of them of metal halides' closed-shell anions), ωB97M-V is off by a mean of 0.13 eV (2.7%), but that is too few to judge. It gave no value for 1 more. Its mean signed error is -2.0%, and its largest is 0.22 eV. Its differences between related molecules are 17% off, and 5 of the 5 that are clearly not zero have the right sign. The other methods' mean errors are PBE0-D3(BJ) 11.1% on 14, r²SCAN-D4 15.0% on 14, B2GP-PLYP-D3(BJ) 5.4% on 14, CCSD(T) 1.2% on 14.", "On 16 measured thresholds of dissociative ionisation (of halomethanes, three hydrides and three carbonyls), ωB97M-V is off by a mean of 0.25 eV (2.1%), which passes the limit of 3% that was set beforehand, as do its trends. It had no case like this one, so this counts as unchecked.", "Vertical affinities and the other thresholds have no check of their own."], "check_of_the_search": "120 of these molecules, of up to 25 atoms, were drawn at random and calculated again from other starts, with twice the search. Of 63 main-group ones, 59 kept their ionisation energies and adiabatic affinity within 0.05 eV (about 0.5% of an ionisation energy), and in 1 a value changed by over 0.2 eV or only one search found the ion. Of 57 with a transition metal, 54 kept their ionisation energies and adiabatic affinity within 0.05 eV (about 0.5% of an ionisation energy), and in none a value changed by over 0.2 eV or only one search found the ion.", "check_in_a_second_code": "Psi4 1.11 repeated ωB97M-V's single points for 56 small molecules drawn at random, from its own first guess and with no search for the electronic state. Of 99 adiabatic ionisation energies and affinities, 88 agree within 0.02 eV (about 0.2% of an ionisation energy, or 1% of an affinity), and 9 differ by over 0.1 eV. In 8 of those Psi4's total energies are the higher, as they would be if it stopped in a higher state. The median difference is 0.3 meV. ", "doubts": ["Some of these results are doubtful; see the notes after them."], "ionisation": {"vertical_ionisation_energy": {"eV": {"ωB97M-V": 7.17, "PBE0-D3(BJ)": 7.28, "r²SCAN-D4": 7.26, "B2GP-PLYP-D3(BJ)": 7.2, "CCSD(T)": 7.32}, "agreement": "They agree on its sign, and span 0.15 eV (2% of ωB97M-V's).", "of_which_eV": {"spin–orbit": 0.0}}, "adiabatic_ionisation_energy": {"eV": {"ωB97M-V": 7.01, "PBE0-D3(BJ)": 7.05, "r²SCAN-D4": 7.05, "B2GP-PLYP-D3(BJ)": 6.92, "CCSD(T)": 6.99}, "agreement": "They agree on its sign, and span 0.13 eV (2% of ωB97M-V's).", "of_which_eV": {"zero-point": 0.01, "spin–orbit": 0.0}}, "the_ion's_relaxation_from_the_neutral's_structure_in_ωB97M-V_eV": -0.16, "the_orbital_that_is_emptied_in_ωB97M-V": {"percent_on": {"Mo 5s": 59, "Mo 4d": 27, "O 2p": 6, "beyond the free atoms' filled and partly filled shells": 6}, "rms_radius_Å": 1.8, "without_that_electron_it_is_a": "quintet"}}, "attachment": {"vertical_electron_affinity": {"eV": {"ωB97M-V": 0.69, "PBE0-D3(BJ)": 0.45, "r²SCAN-D4": 0.43, "B2GP-PLYP-D3(BJ)": 0.56, "CCSD(T)": 0.74}, "agreement": "They agree on its sign, and span 0.31 eV (45% of ωB97M-V's).", "of_which_eV": {"spin–orbit": 0.02}}, "adiabatic_electron_affinity": {"eV": {"ωB97M-V": 0.76, "PBE0-D3(BJ)": 0.51, "r²SCAN-D4": 0.48, "B2GP-PLYP-D3(BJ)": 0.63, "CCSD(T)": 0.81}, "agreement": "They agree on its sign, and span 0.33 eV (43% of ωB97M-V's).", "of_which_eV": {"zero-point": 0.02, "spin–orbit": 0.02}}, "anion's_vertical_detachment_energy": {"eV": {"ωB97M-V": 0.77, "PBE0-D3(BJ)": 0.52, "r²SCAN-D4": 0.5, "B2GP-PLYP-D3(BJ)": 0.65, "CCSD(T)": 0.83}, "agreement": "They agree on its sign, and span 0.33 eV (43% of ωB97M-V's).", "of_which_eV": {"spin–orbit": 0.01}}, "the_ion's_relaxation_from_the_neutral's_structure_in_ωB97M-V_eV": -0.05, "the_extra_electron's_orbital_in_the_relaxed_anion_in_ωB97M-V": {"percent_on": {"Mo 5s": 86, "beyond the free atoms' filled and partly filled shells": 10}, "rms_radius_Å": 2.8, "without_that_electron_it_is_a": "sextet"}}, "breaking": {"a_threshold_is": "The least energy that an electron has to bring, for two parts at rest in their lowest forms. An ion can appear later than that, since no barrier or rate of breaking is calculated, and attachment happens only at the molecule's resonances, which aren't calculated either. A negative threshold means that the step gives out energy. To break a bond into neutrals or an ion pair, an electron usually has to excite the molecule first, which can take several eV more than the energy given. Only the breaks that are listed were calculated, and another, such as one within a ligand or the loss of H2 or HX, may need less.", "breaks": [{"parts": [{"species": "Mo", "name": "molybdenum atom", "spins": {"Mo": "septet", "Mo⁺": "sextet", "Mo⁻": "sextet"}, "in_ωB97M-V_eV": {"adiabatic ionisation energy": 6.91, "adiabatic electron affinity": 0.62}}, {"species": "OEt", "name": "ethoxyl radical", "spins": {"OEt": "doublet", "OEt⁺": "singlet", "OEt⁻": "singlet"}, "in_ωB97M-V_eV": {"adiabatic ionisation energy, to OEt⁺ (rearranged)": 6.28, "adiabatic electron affinity": 1.55}, "notes": ["OEt⁺ has 1 stretched or broken C–H bond (1.89 Å) and 1 new O–H contact at a bonding distance (0.98 Å).", "In the search's def2-SVP, the lowest form with the neutral's bonds is a triplet 3.9 eV higher, which may not be a minimum."]}], "thresholds": [{"bond dissociation energy at 0 K": "Mo(OEt) → Mo + OEt", "eV": {"ωB97M-V": 2.99, "PBE0-D3(BJ)": 2.86, "r²SCAN-D4": 2.9, "B2GP-PLYP-D3(BJ)": 3.15, "CCSD(T)": 3.07}, "agreement": "They agree on its sign, and span 0.29 eV (10% of ωB97M-V's).", "of_which_eV": {"zero-point": -0.14, "spin–orbit": 0.0}}, {"dissociative ionisation": "e⁻ + Mo(OEt) → Mo⁺ + OEt + 2 e⁻", "eV": {"ωB97M-V": 9.9, "PBE0-D3(BJ)": 10.05, "r²SCAN-D4": 10.38, "B2GP-PLYP-D3(BJ)": 10.12, "CCSD(T)": 10.15}, "agreement": "They agree on its sign, and span 0.48 eV (5% of ωB97M-V's).", "of_which_eV": {"zero-point": -0.14, "spin–orbit": 0.0}, "dissociation_energy_of_Mo(OEt)⁺_into_these_in_ωB97M-V_eV": 2.89}, {"dissociative ionisation": "e⁻ + Mo(OEt) → Mo + OEt⁺ (rearranged) + 2 e⁻", "eV": {"ωB97M-V": 9.27, "PBE0-D3(BJ)": 9.26, "r²SCAN-D4": 9.34, "B2GP-PLYP-D3(BJ)": 9.43, "CCSD(T)": 9.38}, "agreement": "They agree on its sign, and span 0.17 eV (2% of ωB97M-V's).", "of_which_eV": {"zero-point": -0.02, "spin–orbit": 0.0}, "dissociation_energy_of_Mo(OEt)⁺_into_these_in_ωB97M-V_eV": 2.26}, {"dissociative attachment": "e⁻ + Mo(OEt) → Mo⁻ + OEt", "eV": {"ωB97M-V": 2.37, "PBE0-D3(BJ)": 2.51, "r²SCAN-D4": 2.58, "B2GP-PLYP-D3(BJ)": 2.58, "CCSD(T)": 2.36}, "agreement": "They agree on its sign, and span 0.22 eV (9% of ωB97M-V's).", "of_which_eV": {"zero-point": -0.14, "spin–orbit": 0.0}, "dissociation_energy_of_Mo(OEt)⁻_into_these_in_ωB97M-V_eV": 3.13}, {"dissociative attachment": "e⁻ + Mo(OEt) → Mo + OEt⁻", "eV": {"ωB97M-V": 1.44, "PBE0-D3(BJ)": 1.4, "r²SCAN-D4": 1.41, "B2GP-PLYP-D3(BJ)": 1.54, "CCSD(T)": 1.41}, "agreement": "They agree on its sign, and span 0.14 eV (10% of ωB97M-V's).", "of_which_eV": {"zero-point": -0.13, "spin–orbit": 0.0}, "dissociation_energy_of_Mo(OEt)⁻_into_these_in_ωB97M-V_eV": 2.2}, {"ion pair": "e⁻ + Mo(OEt) → Mo⁺ + OEt⁻ + e⁻", "eV": {"ωB97M-V": 8.36, "PBE0-D3(BJ)": 8.59, "r²SCAN-D4": 8.88, "B2GP-PLYP-D3(BJ)": 8.51, "CCSD(T)": 8.5}, "agreement": "They agree on its sign, and span 0.52 eV (6% of ωB97M-V's).", "of_which_eV": {"zero-point": -0.13, "spin–orbit": 0.0}}]}], "notes": ["In ωB97M-V the lowest dissociative ionisation here is e⁻ + Mo(OEt) → Mo + OEt⁺ (rearranged) + 2 e⁻, at 9.27 eV. It's the lowest in the other methods too.", "Of the thresholds given, the lowest whose ion keeps its own bonds is e⁻ + Mo(OEt) → Mo⁺ + OEt + 2 e⁻, at 9.90 eV.", "In ωB97M-V the lowest dissociative attachment here is e⁻ + Mo(OEt) → Mo + OEt⁻, at 1.44 eV. It's the lowest in the other methods too."]}, "structures": [{"species": "Mo(OEt)", "spin": "sextet", "⟨S²⟩_in_ωB97M-V": 8.76, "spins_relaxed": ["doublet", "quartet", "sextet"], "starts_relaxed": {"by the learned potential": 58, "by DFT": 5}, "in_ωB97X-D3(BJ)": {"parts": [{"part": "Mo", "count": 1, "Hirshfeld_charge_e": 0.28, "Hirshfeld_spin": 4.81}, {"part": "OEt", "count": 1, "distances_Å": {"Mo–O": 1.916}, "Hirshfeld_charge_e": -0.28, "Hirshfeld_spin": 0.19}], "zero_point_energy_eV": 1.896, "atoms_Å": "Mo 0.000 0.000 0.000; C 0.361 1.733 -3.045; C -0.659 0.617 -2.860; O -0.269 -0.307 -1.872; H 0.060 2.406 -3.853; H 1.340 1.314 -3.286; H 0.458 2.325 -2.129; H -1.642 1.048 -2.621; H -0.774 0.065 -3.801"}}, {"species": "Mo(OEt)⁺", "spin": "quintet", "⟨S²⟩_in_ωB97M-V": 6.04, "spins_relaxed": ["singlet", "triplet", "quintet", "septet"], "starts_relaxed": {"by the learned potential": 46, "by DFT": 8}, "in_ωB97X-D3(BJ)": {"parts": [{"part": "Mo", "count": 1, "Hirshfeld_charge_e": 0.92, "Hirshfeld_spin": 3.91}, {"part": "OEt", "count": 1, "distances_Å": {"Mo–O": 1.796}, "Hirshfeld_charge_e": 0.08, "Hirshfeld_spin": 0.09}], "zero_point_energy_eV": 1.904, "atoms_Å": "Mo 0.000 0.000 0.000; C 0.322 2.019 -2.651; C -0.490 0.766 -2.889; O -0.580 -0.056 -1.699; H 0.367 2.605 -3.571; H 1.349 1.776 -2.364; H -0.136 2.648 -1.882; H -1.524 0.982 -3.167; H -0.051 0.120 -3.651"}}, {"species": "Mo(OEt)⁻", "spin": "quintet", "⟨S²⟩_in_ωB97M-V": 6.2, "spins_relaxed": ["singlet", "triplet", "quintet", "septet"], "electronic_energies_of_other_low_spins_over_this_one_eV": {"septet": {"ωB97M-V": 0.3, "PBE0-D3(BJ)": 0.03, "r²SCAN-D4": -0.01, "B2GP-PLYP-D3(BJ)": 0.25}}, "starts_relaxed": {"by the learned potential": 46, "by DFT": 8}, "in_ωB97X-D3(BJ)": {"parts": [{"part": "Mo", "count": 1, "Hirshfeld_charge_e": -0.53, "Hirshfeld_spin": 3.86}, {"part": "OEt", "count": 1, "distances_Å": {"Mo–O": 1.975}, "Hirshfeld_charge_e": -0.47, "Hirshfeld_spin": 0.14}], "zero_point_energy_eV": 1.877, "atoms_Å": "Mo 0.000 0.000 0.000; C 0.640 1.870 -3.167; C -0.335 0.726 -2.888; O 0.167 -0.181 -1.960; H 0.248 2.547 -3.937; H 1.601 1.469 -3.504; H 0.815 2.440 -2.250; H -1.298 1.155 -2.563; H -0.537 0.194 -3.834"}}], "notes_on_the_results": {"doubts": ["OEt keeps 1 imaginary mode, of up to 64i cm⁻¹, which pushing the atoms that way didn't remove.", "In r²SCAN-D4, Mo(OEt)⁺ at the neutral's structure slid away from the electronic state that it started in."]}, "run_times": ["search over shapes, conformers and spins, with the learned potential OrbMol-v2 (9 atoms): 40 s on 4 vCPUs (AMD EPYC).", "ωB97X-D3(BJ) relaxations of a neutral species, with its vibrations, and its single points in four functionals and with spin–orbit coupling, and its ions at that structure, its Hartree–Fock orbitals and its dipole in small fields, in PySCF, 3 runs (1 to 9 atoms): 51 to 972 s each on 4 vCPUs (AMD EPYC).", "CCSD(T) in a quadruple-zeta basis, in PySCF, 6 runs (9 atoms): 435 to 1,286 s each on 16 vCPUs (AMD EPYC, Intel Xeon).", "search over the ions' shapes, conformers and spins, with the learned potential OrbMol-v2, 2 runs (8 to 9 atoms): 47 to 68 s each on 4 vCPUs (AMD EPYC, Intel Xeon).", "ωB97X-D3(BJ) relaxations of a cation, with its vibrations, and its single points in four functionals and with spin–orbit coupling, in PySCF, 3 runs (1 to 9 atoms): 43 to 1,104 s each on 4 vCPUs (AMD EPYC).", "ωB97X-D3(BJ) relaxations of an anion, with its vibrations, and its single points in four functionals and with spin–orbit coupling, in PySCF, 3 runs (1 to 9 atoms): 40 to 969 s each on 4 vCPUs (AMD EPYC).", "CCSD(T) in a quadruple-zeta basis, in PySCF, 6 runs (1 to 8 atoms): 22 to 244 s each on 4 vCPUs (AMD EPYC)."]}